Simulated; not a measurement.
{"formula": "NiF2", "space_group": "P4_2/mnm", "property": "altermagnetism and spin splitting", "method": {"name": "r²SCAN+U (U = 2.4 eV on Ni)", "program": "dft", "known_error": "Its classing of a given order agreed with a second analysis for all 137 antiferromagnets in our tests, and r²SCAN overstated the largest splitting by 40% in the one metal that we set against photoemission (Yang et al., arXiv:2405.12575)."}, "notes": ["A mean splitting is over a k-mesh with points where symmetry allows no splitting, which in our tests made it typically 5% too low, and can hide most of a small one.", "The search can miss an order that alternates from cell to cell, which would be no altermagnet. In our tests on 166 altermagnets that such a search had put below all other sorts of order, a missed one cut that lead by over 25% in a quarter of them, and lay below the altermagnet in two.", "The remaining notes are on the crystal's structure and ground state.", "In our tests on five chlorides and bromides, the gap in r²SCAN with a U was up to 1.5 eV too narrow. We have tested no fluoride, whose gap may be several eV too narrow.", "r²SCAN+U can choose the wrong magnetic order, or give one to a crystal that really has none."], "structure": {"cell": {"a": 4.663, "c": 3.073}, "sites": [["Ni", "2a", 0, 0, 0], ["F", "4f", 0.303, 0.303, 0]], "relaxed_in": "r²SCAN+U (U = 2.4 eV on Ni)", "starting_structure": "a calculated one from the Materials Project"}, "values": {"is_altermagnet": true, "largest_spin_moment_within_a_sphere_μB": 1.75, "wave_type": "d", "mean_splitting_in_the_top_1_eV_of_filled_states_eV": 0.048, "mean_splitting_in_the_bottom_1_eV_of_empty_states_eV": 0.04, "largest_splitting_in_those_filled_states_eV": 0.44, "is_clearly_below_other_sorts_of_order": true, "best_other_order_less_best_altermagnet_meV_per_magnetic_atom": 4.4}, "measured": ["Measured: ordered moment 2 μB (rutile, for Ni)."], "ground_state": {"method": "r²SCAN+U", "program": "dft", "energy_above_hull_meV_per_atom": 0, "magnetic_order": "antiferromagnetic"}, "notes_on_the_results": {"notes": ["In the calculated order, spins are parallel out to 3.07 Å, and opposed in all of the Ni–Ni pairs at 3.64 Å and in none at 4.66 Å. The real crystal's pattern can be another.", "It is an altermagnet, of d-wave type. No translation or inversion takes one spin's atoms to the other's, but a fourfold screw rotation does. So the two spins' bands are split, with a sign that changes across two surfaces through Γ. Of the orders that were searched, the best that isn't an altermagnet lies 4.4 meV per Ni higher. That compares the best order of each sort on the structure and k-points of the search's rougher runs, and so leaves out what each gains by relaxing.", "The splittings leave out spin–orbit coupling, and are between each band and the same band of the other spin at its k-point. The largest splitting found in the top 1 eV of the filled states is 0.44 eV, between −1.13 and −0.69 eV from the valence top, at a point near k = (0.29, 0.2, 0.36). Bands are paired in order of energy, which understates a splitting where they cross. Here k is in the reciprocal axes of the conventional cell.", "The remaining notes are on the crystal's structure and ground state.", "The crystal's relaxation began in space group Pnnm with 6 atoms in the primitive cell, and ended within 0.03 Å of the higher symmetry of space group P4_2/mnm."]}}